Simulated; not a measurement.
{"formula": "HoCoGa", "space_group": "Pnma", "property": "magnetic moments under pressure", "method": {"name": "r²SCAN, from cells of slightly less and more volume with the shape and atoms relaxed, at 0 K", "program": "our DFT code", "known_error": "In our tests of r²SCAN on three strongly magnetic metals, the net moment's fall with pressure was within 12% of the measured one in two of them, but three times too small in YFe₂, and in 29 crystals whose d ln m/d ln V was 1 or more, another meta-GGA found no magnetic order in half, and typically differed by a factor of two in the rest; none of those tests used our PAW files with 4f in the core."}, "notes": ["The remaining notes are on the crystal's structure and ground state.", "Ho is calculated as trivalent, with its 4f electrons held in the core, so their moment and levels are left out. Its PAW file is pslibrary's, regenerated with an added f projector that was set by agreement with VASP.", "r²SCAN puts the magnetic metals Cr, Fe and Co too low in energy beside many of their compounds, so one that has been made can seem unstable, most of all where that element is among its competing phases.", "r²SCAN can give a metal moments that are too large, or that the real one lacks, and can choose the wrong order."], "caution": "The crystal's structure or ground state is in some doubt; see the notes after the results.", "structure": {"cell": {"a": 7.143, "b": 4.395, "c": 6.767}, "sites": [["Ho", "4c", 0.0219, 0.25, 0.195], ["Co", "4c", 0.3461, 0.25, 0.9304], ["Ga", "4c", 0.1945, 0.25, 0.6055]], "relaxed_in": "r²SCAN", "starting_structure": "a calculated one from the Materials Project"}, "values": {"log_moment_slope_with_log_volume": 1.65, "hydrostatic_bulk_modulus_GPa": 83.1}, "ground_state": {"method": "r²SCAN", "program": "our DFT code", "energy_above_hull_meV_per_atom": 19, "magnetic_order_without_4f_moments": "antiferromagnetic"}, "notes_on_the_results": {"notes": ["With 2% less and more volume (steps of 0.02 in ln V), and the shape and atoms relaxed, in the same magnetic order, the pressure changes by +1.73 and −1.60 GPa, which is a bulk modulus of 83.1 GPa. Each 1% of volume changes a by 0.35%, b by 0.23% and c by 0.42%.", "The integral of the spin density's size, which is 0.61 μB per atom, changes by −3.47% when squeezed and by +3.11% when stretched, so d ln m/d ln V is 1.65.", "The remaining notes are on the crystal's structure and ground state.", "Learned potentials relaxed some other structures of this formula and put them higher, and DFT didn't calculate them, so one may still be lower."]}, "run_times": {"this_property": ["Our DFT code, r²SCAN relaxation in a fixed cell, 6 runs (12 atoms, 400 k-points, spin-polarised): from 57 s (2 steps) to 1.7 min (4 steps) on 16 vCPUs (AMD EPYC), summing to 7.2 min."]}}